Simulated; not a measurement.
{"property": "binding energies and charge levels of a defect pair", "host": "rock-salt MgO", "formula": "MgO", "space_group": "Fm-3m", "defect": "Li on a site of Mg next to a vacancy of Mg", "symbol": "Li_Mg–v_Mg", "method": "The defects' values and the gaps are calculated by DFT, and not measured. The main ones are the hybrid HSE06's, with PBE0's and r²SCAN's beside them where those were obtained. The program is the DFT code (and for some runs version 0.2.0), a plane-wave PAW code, at 420 eV, with one mean-value k-point in each supercell. In every functional the cell is held at r²SCAN's lattice, and the host's sites and the distances between them are r²SCAN's. At each charge r²SCAN relaxed many starts in the small cell (sites, bonds made or broken, spins and random moves), and the best of those in the main cell. HSE06 then relaxed the best few at the charges that might be stable, with further starts where a carrier might settle on one atom. PBE0, whose gap is wider, relaxed HSE06's lowest states again. Charged cells have Kumagai and Oba's correction (Phys. Rev. B 89, 195205), by our own code, with the static permittivity. Band edges are the perfect crystal's in the same functional, a hybrid's from a coarse mesh plus r²SCAN's change to a fine one, and they aren't shifted to the measured gap. As a check of the size, r²SCAN's lowest structures were relaxed again in the large cell. There is no spin–orbit coupling, dispersion term or vibrational energy. Each run's spin is collinear and fixed. Open shells with no net spin were tried only on dangling bonds in a covalent crystal, or where some moments had turned over by themselves. Holes on separate anions were mostly tried only with parallel spins, so their net spin is undecided.", "known_error": "Against 60 measured levels of pairs, most of them in Si and none a deep one in an oxide, this method's HSE06 missed by 0.09 eV on average and by at most 0.42, so close levels or spins may be in the wrong order, and 14 of the 60 came out metastable or at or beyond a band's edge. Against 18 measured binding energies HSE06 missed by 0.21 eV on average and by at most 0.74, nearly always binding too strongly. Other functionals' values weren't checked against measurements. Levels in wide-gap oxides and nitrides are probably less sure, since they move with the share of exact exchange. The large cell moved about 95% of r²SCAN's levels and bindings by 0.09 eV or less, though it tends to move a layered host's further. Searching 61 defects again, with three times the random moves, found a lower state in HSE06 for 5 of them, by 0.2 to 0.5 eV, and at 7 of 183 stable charges.", "definitions": "The two parts are nearest neighbours of their kinds of site, and an interstitial lies beside its partner or on an atom beside it. A binding energy is the separate parts' energy less the pair's, so it's positive where they attract. At a fixed charge the parts share it in the cheapest way that their counted states allow, which may leave a hole (h⁺) or an electron (e⁻) to the crystal. At a given Fermi level each has its own stable charge, and electrons come and go at that level. A neutral defect is the lowest of its neutral state and its charged ones with their carriers given to the crystal, at the band's edge or self-trapped. Each charge has the lowest sites, shape and spin that were found for it, so a level may join states on unlike sites. Levels are thermodynamic. Stable charges, structures and unlabelled values are HSE06's. A level at or just beyond an edge is of a localised state, and may lie inside the real gap, above all where HSE06's is too narrow. Another functional's values are for the same charges, from its own valence band, and may lie outside its own gap. They're left out where no such state was obtained in it, or its lowest isn't counted. A state isn't counted if a carrier has over 30% of its weight spread on the far half of the atoms, so shallow, hydrogen-like levels are missing, and such a donor or acceptor shows as charged across the gap. Nor is one in which the host breaks down at an extreme charge, by joining its anions with more holes than the parts bring or by further atoms leaving their sites, though most that have a milder charge's shape do count, as do most pairs with v_O at +2. Such states weren't searched in full. A state's energy is its cell's less the perfect cell's, with its electrons exchanged at the valence band's top and no reservoir for its atoms. Its nearest atoms are in Å from its middle. An atom's moment is the spin in its share of the cell, which can be a neighbour's dangling bond's. A small v is a vacancy.", "notes_with_values_in_HSE06_unless_they_name_another_method": ["Some of these results are doubtful; see the notes after them."], "band_gap_eV": {"HSE06": 6.54, "PBE0": 7.28, "r2SCAN": 5.68}, "binding_energies": {"at_fixed_charge": [{"reaction": "Li_Mg(0) + v_Mg(+1) → Li_Mg–v_Mg(+1)", "binding_eV": {"HSE06": 1.16, "PBE0": 1.19}}, {"reaction": "Li_Mg(0) + v_Mg(0) → Li_Mg–v_Mg(0)", "binding_eV": {"HSE06": 1.23, "PBE0": 1.25}}, {"reaction": "Li_Mg(-1) + v_Mg(0) → Li_Mg–v_Mg(-1)", "binding_eV": {"HSE06": 0.34, "PBE0": 0.35, "r2SCAN": 0.02, "r2SCAN_in_the_large_cell": 0.02}}, {"reaction": "Li_Mg(-1) + v_Mg(-1) → Li_Mg–v_Mg(-2)", "binding_eV": {"HSE06": -0.24, "PBE0": -0.24, "r2SCAN": -0.4, "r2SCAN_in_the_large_cell": -0.39}}, {"reaction": "Li_Mg(-1) + v_Mg(-2) → Li_Mg–v_Mg(-3)", "binding_eV": {"HSE06": -0.92, "PBE0": -0.92, "r2SCAN": -0.94, "r2SCAN_in_the_large_cell": -0.91}}], "by_fermi_level_in_HSE06": [{"fermi_level": "the valence band's top", "reaction": "Li_Mg(+1) + v_Mg(+2) + 2 e⁻ → Li_Mg–v_Mg(+1)", "binding_eV": {"HSE06": 1.1}}, {"fermi_level": "mid-gap", "reaction": "Li_Mg(-1) + v_Mg(-2) → Li_Mg–v_Mg(-3)", "binding_eV": {"HSE06": -0.92}}, {"fermi_level": "the conduction band's bottom", "reaction": "Li_Mg(-1) + v_Mg(-2) → Li_Mg–v_Mg(-3)", "binding_eV": {"HSE06": -0.92}}], "between_neutral_defects_in_HSE06": {"binding_eV": {"HSE06": 1.23}, "with_their_carriers_in_the_crystal": []}, "further_apart_in_r2SCAN": {"charge": -3, "about": "Some pairings beyond nearest neighbours, on the nearest pair's kinds of site, each relaxed once at its spin, with no search. A negative energy means that it's bound more strongly.", "pairings": [{"sites_apart_Å": 4.21, "energy_above_the_nearest_pair_eV": {"r2SCAN": -0.15}}]}}, "stable_charges_in_HSE06": [1, 0, -1, -2, -3], "charge_transition_levels": [{"transition": "(+1/0)", "above_valence_band_eV": {"HSE06": 0.27, "PBE0": 0.65, "r2SCAN": -0.09, "r2SCAN_in_the_large_cell": -0.07}, "below_conduction_band_in_HSE06_eV": 6.27}, {"transition": "(0/-1)", "above_valence_band_eV": {"HSE06": 1.27, "PBE0": 1.64, "r2SCAN": 0.24, "r2SCAN_in_the_large_cell": 0.22}, "below_conduction_band_in_HSE06_eV": 5.27}, {"transition": "(-1/-2)", "above_valence_band_eV": {"HSE06": 1.34, "PBE0": 1.72, "r2SCAN": 0.7, "r2SCAN_in_the_large_cell": 0.68}, "below_conduction_band_in_HSE06_eV": 5.21}, {"transition": "(-2/-3)", "above_valence_band_eV": {"HSE06": 1.74, "PBE0": 2.12, "r2SCAN": 1.21, "r2SCAN_in_the_large_cell": 1.18}, "below_conduction_band_in_HSE06_eV": 4.8}], "parts_alone": {"Li_Mg": {"stable_charges_in_HSE06": [1, 0, -1], "charge_transition_levels": [{"transition": "(+1/0)", "above_valence_band_eV": {"HSE06": 0.03, "PBE0": 0.39}, "below_conduction_band_in_HSE06_eV": 6.51}, {"transition": "(0/-1)", "above_valence_band_eV": {"HSE06": 0.38, "PBE0": 0.74}, "below_conduction_band_in_HSE06_eV": 6.16}]}, "v_Mg": {"stable_charges_in_HSE06": [2, 1, 0, -1, -2], "charge_transition_levels": [{"transition": "(+2/+1)", "above_valence_band_eV": {"HSE06": 0.03, "PBE0": 0.4, "r2SCAN": -0.37, "r2SCAN_in_the_large_cell": -0.3}, "below_conduction_band_in_HSE06_eV": 6.51}, {"transition": "(+1/0)", "above_valence_band_eV": {"HSE06": 0.34, "PBE0": 0.7, "r2SCAN": -0.09, "r2SCAN_in_the_large_cell": -0.07}, "below_conduction_band_in_HSE06_eV": 6.2}, {"transition": "(0/-1)", "above_valence_band_eV": {"HSE06": 0.75, "PBE0": 1.13, "r2SCAN": 0.28, "r2SCAN_in_the_large_cell": 0.27}, "below_conduction_band_in_HSE06_eV": 5.79}, {"transition": "(-1/-2)", "above_valence_band_eV": {"HSE06": 1.06, "PBE0": 1.43, "r2SCAN": 0.66, "r2SCAN_in_the_large_cell": 0.65}, "below_conduction_band_in_HSE06_eV": 5.48}]}}, "states": [{"method": "HSE06", "charge": 2, "stable_for_fermi_levels_eV": null, "net_spin_μB": 3, "structure": "One Li lies 0.36 Å from a 6-fold site of Mg, with 6 O at 1.90 to 2.23 Å. A 6-fold site of Mg is empty, 3.34 Å from the Li. Of the host's other atoms, these have drawn together: O–O from 2.97 to 1.31 Å. Of the host's other atoms, these have drawn apart: O–Mg from 2.10 to 2.82 Å, O–Mg from 2.10 to 2.96 Å, Mg–O from 2.10 to 2.83 Å and Mg–O from 2.10 to 2.97 Å. Its largest moments, in μB, are 0.77 on O, 0.77 on O, 0.48 on O, 0.47 on O, 0.11 on O and 0.10 on O.", "energy_eV": {"HSE06": 3656.135}, "of_which_Kumagai_Oba_correction_eV": 0.279}, {"method": "HSE06", "charge": 1, "stable_for_fermi_levels_eV": [0.0, 0.27], "net_spin_μB": 2, "structure": "One Li lies 0.36 Å from a 6-fold site of Mg, with 6 O at 1.90 to 2.24 Å. A 6-fold site of Mg is empty, 3.34 Å from the Li. Of the host's other atoms, these have drawn together: O–O from 2.97 to 1.31 Å. Of the host's other atoms, these have drawn apart: O–Mg from 2.10 to 2.83 Å, O–Mg from 2.10 to 2.97 Å, Mg–O from 2.10 to 2.81 Å and Mg–O from 2.10 to 2.95 Å. Its largest moments, in μB, are 0.79 on O, 0.48 on O and 0.46 on O.", "energy_eV": {"HSE06": 3656.063}, "of_which_Kumagai_Oba_correction_eV": -0.015, "nearest_atoms": ["Li -1.18 -0.01 1.18", "O 0.67 0.01 0.24", "O -0.26 0.01 -0.69", "O -3.06 0.01 0.90", "O -0.90 0.01 3.06", "O 1.18 0.00 -3.28", "O -0.93 -2.19 0.93", "O 3.40 0.01 -1.17", "O -0.93 2.20 0.93", "O 1.18 2.30 -1.20", "O 1.18 -2.29 -1.19", "Mg -3.02 0.01 3.02", "Mg -3.00 -2.09 0.92", "Mg -0.92 -2.09 3.00", "Mg -2.99 2.10 0.92", "Mg -0.92 2.10 2.99", "Mg 3.22 2.06 -1.18", "Mg 3.22 -2.05 -1.18"], "next_state_found": {"method": "HSE06", "higher_by_eV": {"HSE06": 0.55}, "net_spin_μB": 4, "structure": "One Li lies on a 6-fold site of Mg, with 6 O at 2.07 to 2.25 Å. A 6-fold site of Mg is empty, 3.09 Å from the Li. Its largest moments, in μB, are 0.83 on O, 0.82 on O, 0.76 on O, 0.76 on O, 0.21 on O and 0.16 on O."}}, {"method": "HSE06", "charge": 0, "stable_for_fermi_levels_eV": [0.27, 1.27], "net_spin_μB": 1, "structure": "One Li lies 0.36 Å from a 6-fold site of Mg, with 6 O at 1.90 to 2.23 Å. A 6-fold site of Mg is empty, 3.33 Å from the Li. Of the host's other atoms, these have drawn together: O–O from 2.97 to 1.31 Å. Of the host's other atoms, these have drawn apart: O–Mg from 2.10 to 2.82 Å, O–Mg from 2.10 to 2.95 Å, Mg–O from 2.10 to 2.82 Å and Mg–O from 2.10 to 2.96 Å. Its largest moments, in μB, are 0.47 on O and 0.47 on O.", "energy_eV": {"HSE06": 3656.334}, "of_which_Kumagai_Oba_correction_eV": 0, "nearest_atoms": ["Li -1.18 0.00 1.18", "O -0.26 0.00 -0.67", "O 0.67 0.00 0.26", "O -0.91 0.00 3.06", "O -3.06 0.00 0.90", "O -0.93 -2.19 0.93", "O 1.16 0.00 -3.40", "O 3.41 0.00 -1.15", "O -0.93 2.20 0.93", "O 1.18 -2.30 -1.18", "O 1.18 2.31 -1.18", "Mg -3.03 0.00 3.02", "Mg -3.00 -2.10 0.92", "Mg -0.92 -2.10 3.00", "Mg -0.92 2.10 2.99", "Mg -3.00 2.10 0.92", "Mg 3.21 0.00 -3.21", "Mg 1.18 2.05 -3.21", "Mg 1.18 -2.05 -3.21", "Mg 3.21 -2.05 -1.18", "Mg 3.21 2.06 -1.18"], "next_state_found": {"method": "HSE06", "higher_by_eV": {"HSE06": 0.6}, "net_spin_μB": 3, "structure": "One Li lies on a 6-fold site of Mg, with 6 O at 2.07 to 2.24 Å. A 6-fold site of Mg is empty, 3.08 Å from the Li. Its largest moments, in μB, are 0.83 on O, 0.81 on O, 0.77 on O, 0.11 on O and 0.11 on O."}}, {"method": "HSE06", "charge": -1, "stable_for_fermi_levels_eV": [1.27, 1.34], "net_spin_μB": 2, "structure": "One Li lies on a 6-fold site of Mg, with 6 O at 2.08 to 2.24 Å. A 6-fold site of Mg is empty, 3.07 Å from the Li. Its largest moments, in μB, are 0.82 on O and 0.82 on O.", "energy_eV": {"HSE06": 3657.602}, "of_which_Kumagai_Oba_correction_eV": 0.358, "nearest_atoms": ["Li -1.08 -1.09 0.00", "O -1.00 -3.17 0.00", "O -3.17 -1.00 0.00", "O 1.13 -1.03 0.00", "O -1.04 1.15 0.00", "O -1.01 -1.01 -2.15", "O -1.01 -1.01 2.15", "O 1.07 1.07 -2.21", "O 1.07 1.07 2.22", "O 3.32 1.08 0.00", "O 1.08 3.33 0.00", "Mg -3.10 -3.10 0.00", "Mg 3.12 1.08 -2.03", "Mg 3.12 3.12 0.00", "Mg -1.02 -3.09 -2.08", "Mg 3.12 1.08 2.04", "Mg -3.09 -1.02 -2.08", "Mg -3.08 -1.02 2.08", "Mg 1.08 3.13 2.04", "Mg 1.08 3.13 -2.04", "Mg -1.02 -3.09 2.08"], "next_state_found": {"method": "HSE06", "higher_by_eV": {"HSE06": 0.27}, "net_spin_μB": 2, "structure": "One Li lies on a 6-fold site of Mg, with 6 O at 2.09 to 2.27 Å. A 6-fold site of Mg is empty, 2.99 Å from the Li. Its largest moments, in μB, are 0.82 on O, 0.73 on O and 0.13 on O."}}, {"method": "HSE06", "charge": -2, "stable_for_fermi_levels_eV": [1.34, 1.74], "net_spin_μB": 1, "structure": "One Li lies on a 6-fold site of Mg, with 6 O at 2.03 to 2.30 Å. A 6-fold site of Mg is empty, 2.98 Å from the Li. Its largest moments, in μB, are 0.80 on O.", "energy_eV": {"HSE06": 3658.938}, "of_which_Kumagai_Oba_correction_eV": 1.079, "nearest_atoms": ["Li -1.00 -1.10 0.00", "O 1.03 -1.13 0.00", "O -1.11 -3.18 0.00", "O -1.10 -0.99 2.15", "O -1.10 -0.99 -2.15", "O -1.16 1.20 0.00", "O 0.99 1.11 -2.23", "O 0.99 1.11 2.23", "O 3.25 1.11 0.00", "O 1.00 3.36 0.00", "O -3.27 -1.00 0.00", "Mg 0.96 -0.93 -1.99", "Mg 0.96 -0.93 1.99", "Mg 0.98 -3.11 0.00", "Mg -1.09 -3.07 2.07", "Mg -1.09 -3.07 -2.07", "Mg 3.03 1.10 -2.03", "Mg 3.03 1.10 2.03", "Mg 3.04 -0.93 0.00", "Mg 3.04 3.14 0.00", "Mg 1.00 3.14 2.04", "Mg 1.00 3.14 -2.04", "Mg -3.17 -3.08 0.00", "Mg -1.04 1.07 2.11", "Mg -1.04 1.07 -2.11"], "next_state_found": {"method": "HSE06", "higher_by_eV": {"HSE06": 0.36}, "net_spin_μB": 1, "structure": "One Li lies on a 6-fold site of Mg, with 6 O at 2.05 to 2.32 Å. A 6-fold site of Mg is empty, 2.81 Å from the Li. Its largest moments, in μB, are 0.71 on O."}}, {"method": "HSE06", "charge": -3, "stable_for_fermi_levels_eV": [1.74, 6.54], "net_spin_μB": 0, "structure": "One Li lies on a 6-fold site of Mg, with 6 O at 2.04 to 2.34 Å. A 6-fold site of Mg is empty, 2.78 Å from the Li.", "energy_eV": {"HSE06": 3660.678}, "of_which_Kumagai_Oba_correction_eV": 2.158, "nearest_atoms": ["Li -0.98 -0.98 0.00", "O 1.04 -1.26 0.00", "O -1.26 1.04 0.00", "O -1.12 -1.12 2.15", "O -1.12 -1.12 -2.15", "O 0.99 0.99 2.24", "O 0.99 0.99 -2.24", "O 3.23 0.99 0.00", "O 0.99 3.23 0.00", "O -1.13 -3.31 0.00", "O -3.32 -1.13 0.00", "Mg 0.95 -1.05 1.99", "Mg -1.05 0.95 1.98", "Mg 0.95 -1.05 -1.99", "Mg -1.04 0.95 -1.99", "Mg 0.98 3.02 -2.03", "Mg 0.98 3.02 2.03", "Mg 3.01 0.98 2.03", "Mg 3.02 0.98 -2.03", "Mg 3.02 3.02 0.00", "Mg -1.06 3.02 0.00", "Mg 3.02 -1.06 0.00"]}], "search": {"charges_tried": [-5, -4, -3, -2, -1, 0, 1, 2], "r2SCAN_relaxations_in_the_small_cell": 323, "r2SCAN_relaxations_in_the_main_cell": 48, "HSE06_relaxations": 39}, "host_crystal": {"lattice": "relaxed in r²SCAN", "primitive_cell_Å": ["2.1022 -2.1022 0.0000", "-2.1022 0.0000 -2.1022", "2.1022 2.1022 0.0000"], "atoms_Å": ["Mg 0.0000 0.0000 0.0000", "O 2.1022 0.0000 0.0000"], "static_permittivity_in_r2SCAN_xx_yy_zz": [9.8, 9.8, 9.8], "supercells": {"small": {"atoms": 78, "nearest_image_Å": 9.9}, "main": {"atoms": 160, "nearest_image_Å": 12.6, "matrix": [[1, 4, 5], [-1, -2, 3], [3, -2, -1]], "k_point": [0.23, -0.23, -0.25]}, "large": {"atoms": 350, "nearest_image_Å": 16}}}, "notes_on_the_results": {"notes_with_values_in_HSE06_unless_they_name_another_method": ["Li_Mg–v_Mg(+1) has more bonds between the host's anions than at -3, so its further holes may be held by the rearranged host as much as by the defect.", "v_Mg(+2) has another spin within 0.1 eV, so its spin is undecided."]}, "run_times": ["search of many r²SCAN relaxations, four at a time, in the small cell, 12 runs (77 to 78 atoms): 309 to 1,455 s each on 16 vCPUs (AMD EPYC).", "r²SCAN relaxation, in the main cell, 50 runs: 43 to 358 s each on 8 vCPUs (AMD EPYC).", "HSE06 band edges, in the primitive cell (2 atoms): 10 s on 32 vCPUs (AMD EPYC).", "r²SCAN band edges, in the primitive cell, 2 runs (2 atoms): 6 to 21 s each on 32 vCPUs (AMD EPYC).", "HSE06 relaxation, in the main cell, 40 runs: 5 to 28 s each on one H100.", "r²SCAN relaxation, in the large cell, 7 runs: 5 to 11 s each on one H100.", "PBE0 relaxation, in the main cell, 7 runs: 5 to 11 s each on one H100.", "PBE0 band edges, in the primitive cell (2 atoms): 7 s on 32 vCPUs (AMD EPYC)."]}